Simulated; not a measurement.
{"formula": "Zn3(AsO4)2·8H2O", "space_group": "C2/m", "property": "electric field gradients and quadrupole couplings", "method": {"name": "r²SCAN+rVV10", "program": "dft", "known_error": "In our tests on 74 crystals, 83 quadrupole couplings of various elements lay typically 10% from the measured ones, and within 25% four times in five, though small ones can be far off."}, "notes": ["The gradients are for atoms at rest. Vzz is the tensor's principal value of largest size. A coupling is the size of eQVzz/h, for the isotope's tabulated quadrupole moment Q (Stone, IAEA, INDC(NDS)-0833, 2021). A site's number counts its element's sites in the structure's order.", "Our tests had no ²H. Where water or a CH₃, NH₃ or NH₄ group turns, a measured coupling is an average, and can be far smaller.", "The remaining notes are on the crystal's structure and ground state.", "The gap in r²SCAN+rVV10 is typically 20 to 30% too narrow, by our tests."], "caution": "Some of these results are doubtful; see the notes after them.", "values": {"sites": {"Zn1": {"Vzz_1e21_V_per_m2": -4.88, "asymmetry": 0.11, "isotope": "67Zn", "quadrupole_coupling_size_MHz": 14.4, "highest_NQR_line_MHz": 4.31}, "Zn2": {"Vzz_1e21_V_per_m2": -0.67, "asymmetry": 0.14, "isotope": "67Zn", "quadrupole_coupling_size_MHz": 1.98, "highest_NQR_line_MHz": 0.59}, "H1": {"Vzz_1e21_V_per_m2": 3.46, "asymmetry": 0.12, "isotope": "2H", "quadrupole_coupling_size_MHz": 0.239, "highest_NQR_line_MHz": 0.186}, "H2": {"Vzz_1e21_V_per_m2": 2.93, "asymmetry": 0.11, "isotope": "2H", "quadrupole_coupling_size_MHz": 0.202, "highest_NQR_line_MHz": 0.157}, "H3": {"Vzz_1e21_V_per_m2": 3.29, "asymmetry": 0.14, "isotope": "2H", "quadrupole_coupling_size_MHz": 0.227, "highest_NQR_line_MHz": 0.178}, "H4": {"Vzz_1e21_V_per_m2": 2.92, "asymmetry": 0.1, "isotope": "2H", "quadrupole_coupling_size_MHz": 0.201, "highest_NQR_line_MHz": 0.156}, "As": {"Vzz_1e21_V_per_m2": 3.55, "asymmetry": 0.86, "Vzz_axis": "along a (towards a neighbouring O)", "isotope": "75As", "quadrupole_coupling_size_MHz": 26.7, "highest_NQR_line_MHz": 14.9}, "O1": {"Vzz_1e21_V_per_m2": 11.2, "asymmetry": 0.4, "isotope": "17O", "quadrupole_coupling_size_MHz": 6.9, "highest_NQR_line_MHz": 2.01}, "O2": {"Vzz_1e21_V_per_m2": 13.0, "asymmetry": 0.36, "isotope": "17O", "quadrupole_coupling_size_MHz": 8.05, "highest_NQR_line_MHz": 2.36}, "O3": {"Vzz_1e21_V_per_m2": -10.6, "asymmetry": 0.87, "isotope": "17O", "quadrupole_coupling_size_MHz": 6.59, "highest_NQR_line_MHz": 1.78}, "O4": {"Vzz_1e21_V_per_m2": -12.6, "asymmetry": 0.83, "isotope": "17O", "quadrupole_coupling_size_MHz": 7.83, "highest_NQR_line_MHz": 2.13}, "O5": {"Vzz_1e21_V_per_m2": 13.1, "asymmetry": 0.12, "isotope": "17O", "quadrupole_coupling_size_MHz": 8.11, "highest_NQR_line_MHz": 2.42}}}, "structure": {"cell": {"a": 10.18, "b": 13.063, "c": 4.724, "beta": 105.2}, "sites": [["Zn", "2a", 0, 0, 0], ["Zn", "4g", 0, 0.3816, 0], ["H", "8j", 0.0346, 0.2132, 0.2813], ["H", "8j", 0.1224, 0.083, 0.64], ["H", "8j", 0.1261, 0.2965, 0.4869], ["H", "8j", 0.1879, 0.1322, 0.9509], ["As", "4i", 0.315, 0, 0.3742], ["O", "4i", 0.1474, 0, 0.3804], ["O", "4i", 0.4063, 0, 0.7279], ["O", "8j", 0.0992, 0.1176, 0.8077], ["O", "8j", 0.1003, 0.2684, 0.2865], ["O", "8j", 0.159, 0.3895, 0.7901]], "relaxed_in": "r²SCAN+rVV10", "starting_structure": "a measured one from the Crystallography Open Database"}, "ground_state": {"method": "r²SCAN+rVV10", "program": "dft", "energy_above_hull_meV_per_atom": 0, "magnetic_order": "none"}, "notes_on_the_results": {"notes": ["By Löwdin's projections, As's p orbital along the axis of Vzz holds 0.68 electrons, and the two across it 0.67 each on average. These counts move charge from anions to cations, so they compare only between sites with like neighbours, and to about 0.03 electron. In our tests an imbalance of under 0.2 electron followed the gradient poorly.", "Where the asymmetry is near 1, Vzz's sign and axis say little.", "The remaining notes are on the crystal's structure and ground state.", "Learned potentials relaxed some other structures of this formula and put them higher, and DFT didn't calculate them, so one may still be lower."]}, "run_times": {"this_property": ["r²SCAN+rVV10 single point with electric field gradients (37 atoms, 144 k-points): 14 s on 16 vCPUs (AMD EPYC).", "r²SCAN+rVV10 single point (37 atoms, 144 k-points): 20 s on 16 vCPUs (AMD EPYC).", "Together these used 9.1 vCPU-minutes."]}}